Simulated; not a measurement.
{"formula": "KBS4O12Cl4", "space_group": "Cc", "property": "elastic stiffness", "method": {"name": "r²SCAN, from the stresses under small strains with the atoms relaxed, at 0 K", "program": "dft", "known_error": "In our tests of r²SCAN on semiconductors and insulators without moments, the bulk modulus was typically 6% from the measured one (167 crystals), and the shear modulus 4%, mostly too high (57)."}, "notes": ["The remaining notes are on the crystal's structure and ground state.", "The gap in r²SCAN is typically 20 to 30% too narrow, by our tests."], "caution": "Some of these results are doubtful; see the notes after them.", "values": {"bulk_modulus_GPa": null, "shear_modulus_GPa": null, "young_modulus_GPa": null, "poisson_ratio": null, "elastically_stable": null, "elastic_constants_GPa": null, "density_g_per_cm3": 2.04}, "structure": {"cell": {"a": 8.198, "b": 20.375, "c": 10.547, "beta": 108.9}, "sites": [["K", "4a", 0.0039, 0.0834, 0.0042], ["B", "4a", 0.0678, 0.3792, 0.9044], ["S", "4a", 0.1638, 0.3514, 0.6902], ["S", "4a", 0.3415, 0.0204, 0.3581], ["S", "4a", 0.3576, 0.4082, 0.1045], ["S", "4a", 0.4071, 0.2242, 0.4675], ["Cl", "4a", 0.0695, 0.1461, 0.6269], ["Cl", "4a", 0.1645, 0.246, 0.3521], ["Cl", "4a", 0.4298, 0.1751, 0.0608], ["Cl", "4a", 0.4723, 0.0465, 0.7881], ["O", "4a", 0.1126, 0.3986, 0.7859], ["O", "4a", 0.2183, 0.3608, 0.0199], ["O", "4a", 0.235, 0.0565, 0.2457], ["O", "4a", 0.2439, 0.2936, 0.7576], ["O", "4a", 0.2652, 0.0136, 0.9428], ["O", "4a", 0.2453, 0.39, 0.6153], ["O", "4a", 0.3407, 0.4155, 0.2343], ["O", "4a", 0.3687, 0.4652, 0.029], ["O", "4a", 0.4004, 0.1895, 0.5829], ["O", "4a", 0.4555, 0.1782, 0.3689], ["O", "4a", 0.4866, 0.064, 0.4475], ["O", "4a", 0.5045, 0.2835, 0.4829]], "relaxed_in": "r²SCAN", "starting_structure": "a calculated one from the Materials Project"}, "ground_state": {"method": "r²SCAN", "program": "dft", "energy_above_hull_meV_per_atom": 5, "magnetic_order": "none"}, "notes_on_the_results": {"notes": ["A strain of about 1% moves atoms by up to 0.44 Å, too far for the stresses to be taken as linear in it, so there are no reliable elastic constants. The crystal is very soft along that motion, or unstable. Atoms of the site Cl1, counting that element's sites in the structure's order, move furthest, one of them roughly along [01−2], under the strain ε₂ = −1%, ε₄ = +1.5% (x along a and y in the plane of a and b).", "A linear fit to the stresses all the same gives, in GPa, C₁₁ = 16.9, C₁₂ = 8.2, C₁₃ = 4.0, C₂₂ = 16.4, C₂₃ = 3.2, C₃₃ = 5.8, C₄₄ = 1.1, C₅₅ = 4.9, C₆₆ = 4.4, C₁₅ = −2.6, C₂₅ = −1.4, C₃₅ = −0.3, C₄₆ = −2.8 (atoms relaxed under strains of about 1%, x along a and y in the plane of a and b). By those the crystal would be mechanically unstable, but such a fit can't show that it is. These numbers may be far off, and don't count as results."]}, "run_times": {"this_property": ["r²SCAN relaxation in a fixed cell for the elastic constants, 8 runs (44 atoms, 24 k-points): from 89 s (10 steps) to 5.9 min (11 steps) on 16 vCPUs, summing to 23 min."]}}